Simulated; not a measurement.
{"formula": "CsBO2", "space_group": "R-3c", "property": "phonon spectrum", "method": {"name": "harmonic phonons by finite displacements in r²SCAN", "program": "The DFT code for the forces and phonopy 4.13 for the interpolation, with our own scripts for the force constants and sums", "known_error": "In our tests of r²SCAN on insulators without moments, the highest optical frequency at Γ, without any longitudinal shift, was typically 1.3% from the measured one (91 crystals) and the entropy at 298 K 1.2% (62), with nine in ten within about 6 and 4%, but one soft polar mode was 30% too low."}, "notes": ["The force constants are from frozen waves at 4 distinct wavevectors, on a superlattice that is at least 16 Å across.", "The LO–TO splitting is from Born charges and ε∞ found by perturbation theory with r²SCAN.", "The sums over the modes are given whether or not the crystal survives to each temperature, and leave out anharmonicity and thermal expansion.", "An instability between the calculated wavevectors could be missed, as could a weak one to a uniform strain.", "The Debye temperature is that of a Debye spectrum with the same mean frequency, and can lie far from the usual one, which rests on the sound waves.", "The dispersion's lines are in the reciprocal axes of the conventional cell, and run from Γ up to the wave that doubles the primitive cell. A point with * is interpolated, which is least sure for the lowest branches, and can make a real mode imaginary. At ζ = 0 the longitudinal modes have their shift for that direction.", "Wavevectors q are in the reciprocal axes of the conventional cell. After ≡ comes the shortest equivalent one.", "The remaining notes are on the crystal's structure and ground state.", "The gap in r²SCAN is typically 20 to 30% too narrow, by our tests."], "structure": {"cell": {"a": 13.704, "c": 8.364}, "sites": [["Cs", "18e", 0.4407, 0, 0.25], ["B", "18e", 0.1056, 0, 0.25], ["O", "18e", 0.2017, 0, 0.25], ["O", "18e", 0.8992, 0, 0.25]], "relaxed_in": "r²SCAN", "starting_structure": "a measured one from the Crystallography Open Database"}, "values": {"has_imaginary_modes": false, "highest_frequency_cm-1": 1526, "optical_frequencies_at_gamma_cm-1": [31, 34, 38, 38, 49, 49, 50, 55, 55, 63, 73, 73, 84, 85, 85, 88, 89, 104, 104, 118, 118, 126, 126, 126, 128, 128, 129, 156, 156, 160, 160, 173, 175, 371, 371, 375, 375, 465, 465, 467, 467, 599, 599, 600, 600, 705, 705, 714, 714, 732, 753, 768, 769, 949, 949, 952, 952, 1068, 1069, 1198, 1198, 1209, 1209, 1410, 1410, 1416, 1416, 1515, 1526], "frequencies_at_zone_boundary_cm-1": {"q = (1/2, 0, 1/2)": [25, 25, 36, 36, 41, 41, 45, 45, 54, 54, 62, 62, 67, 67, 74, 74, 81, 81, 96, 96, 100, 100, 116, 116, 123, 123, 126, 126, 137, 137, 152, 152, 161, 161, 194, 194, 371, 371, 375, 375, 466, 466, 467, 467, 600, 600, 601, 601, 710, 710, 710, 710, 746, 746, 768, 768, 949, 949, 951, 951, 1069, 1069, 1204, 1204, 1218, 1218, 1413, 1413, 1426, 1426, 1518, 1518], "q = (0, 1/2, 1) ≡ (1/2, 1/2, 0)": [26, 29, 31, 42, 43, 44, 45, 50, 56, 59, 63, 63, 65, 68, 71, 73, 88, 92, 92, 93, 99, 99, 101, 118, 119, 121, 124, 126, 126, 141, 149, 153, 164, 166, 180, 198, 368, 370, 374, 378, 466, 467, 467, 469, 600, 600, 601, 603, 705, 705, 713, 714, 732, 755, 768, 768, 948, 949, 950, 952, 1069, 1069, 1200, 1202, 1215, 1252, 1410, 1411, 1430, 1458, 1511, 1526], "q = (0, 0, 3/2) ≡ (0, 1, 1/2)": [34, 34, 34, 34, 40, 40, 51, 51, 57, 57, 57, 57, 77, 77, 77, 77, 82, 82, 104, 104, 107, 107, 107, 107, 117, 117, 117, 117, 127, 127, 163, 163, 163, 163, 186, 186, 371, 371, 371, 371, 468, 468, 468, 468, 600, 600, 603, 603, 710, 710, 710, 710, 745, 745, 768, 768, 949, 949, 949, 949, 1069, 1069, 1219, 1219, 1219, 1219, 1423, 1423, 1423, 1423, 1515, 1515]}, "dispersion_cm-1": {"(ζ, 0, 0)": {"ζ = 0": [0, 0, 0, 31, 34, 38, 38, 49, 49, 50, 55, 55, 63, 73, 79, 84, 85, 85, 89, 89, 104, 104, 118, 122, 126, 126, 126, 128, 129, 144, 156, 156, 160, 173, 175, 180, 371, 375, 375, 376, 465, 465, 467, 467, 599, 599, 600, 600, 705, 705, 714, 714, 732, 753, 768, 769, 949, 951, 952, 952, 1069, 1069, 1198, 1198, 1209, 1253, 1410, 1416, 1416, 1475, 1515, 1526], "ζ = 3/4*": [27, 33, 36, 38, 43, 44, 46, 52, 56, 58, 62, 63, 66, 68, 74, 76, 86, 86, 90, 92, 97, 101, 110, 115, 116, 121, 124, 124, 127, 144, 149, 154, 163, 168, 179, 198, 369, 369, 375, 377, 466, 467, 468, 468, 598, 600, 603, 604, 705, 705, 713, 714, 732, 755, 768, 768, 948, 949, 950, 951, 1069, 1069, 1200, 1200, 1223, 1246, 1409, 1411, 1433, 1456, 1510, 1525], "ζ = 3/2": [26, 29, 31, 42, 43, 44, 45, 50, 56, 59, 63, 63, 65, 68, 71, 73, 88, 92, 92, 93, 99, 99, 101, 118, 119, 121, 124, 126, 126, 141, 149, 153, 164, 166, 180, 198, 368, 370, 374, 378, 466, 467, 467, 469, 600, 600, 601, 603, 705, 705, 713, 714, 732, 755, 768, 768, 948, 949, 950, 952, 1069, 1069, 1200, 1202, 1215, 1252, 1410, 1411, 1430, 1458, 1511, 1526]}, "(ζ, ζ, 0)": {"ζ = 0": [0, 0, 0, 31, 34, 38, 38, 49, 49, 50, 55, 55, 63, 73, 79, 84, 85, 85, 89, 89, 104, 104, 118, 122, 126, 126, 126, 128, 129, 144, 156, 156, 160, 173, 175, 180, 371, 375, 375, 376, 465, 465, 467, 467, 599, 599, 600, 600, 705, 705, 714, 714, 732, 753, 768, 769, 949, 951, 952, 952, 1069, 1069, 1198, 1198, 1209, 1253, 1410, 1416, 1416, 1475, 1515, 1526], "ζ = 1/3*": [19, 25, 32, 41, 42, 44, 45, 49, 51, 54, 55, 62, 68, 69, 75, 76, 87, 87, 90, 91, 98, 101, 111, 119, 121, 121, 125, 126, 132, 138, 149, 154, 162, 169, 179, 194, 369, 372, 374, 378, 466, 467, 467, 469, 600, 600, 602, 602, 705, 705, 713, 714, 732, 754, 768, 768, 948, 950, 950, 952, 1069, 1069, 1200, 1201, 1213, 1252, 1409, 1413, 1425, 1464, 1512, 1526], "ζ = 1/2": [26, 29, 31, 42, 43, 44, 45, 50, 56, 59, 63, 63, 65, 68, 71, 73, 88, 92, 92, 93, 99, 99, 101, 118, 119, 121, 124, 126, 126, 141, 149, 153, 164, 166, 180, 198, 368, 370, 374, 378, 466, 467, 467, 469, 600, 600, 601, 603, 705, 705, 713, 714, 732, 755, 768, 768, 948, 949, 950, 952, 1069, 1069, 1200, 1202, 1215, 1252, 1410, 1411, 1430, 1458, 1511, 1526]}, "(0, 0, ζ)": {"ζ = 0": [0, 0, 0, 31, 38, 38, 40, 49, 49, 50, 55, 55, 63, 73, 73, 85, 85, 89, 89, 104, 104, 118, 118, 119, 126, 126, 127, 128, 128, 129, 156, 156, 160, 160, 173, 212, 371, 371, 375, 375, 465, 465, 467, 467, 599, 599, 600, 600, 705, 705, 714, 714, 746, 753, 768, 769, 949, 949, 952, 952, 1069, 1069, 1198, 1198, 1209, 1209, 1410, 1410, 1416, 1416, 1515, 1526], "ζ = 3/4*": [32, 32, 39, 41, 41, 44, 50, 57, 57, 60, 60, 62, 66, 66, 69, 73, 73, 84, 95, 101, 101, 104, 104, 112, 120, 120, 127, 127, 129, 150, 150, 150, 163, 163, 178, 206, 369, 369, 377, 377, 466, 466, 467, 467, 598, 599, 603, 604, 707, 707, 712, 712, 736, 755, 768, 769, 949, 949, 951, 951, 1068, 1069, 1199, 1199, 1229, 1229, 1411, 1411, 1436, 1436, 1511, 1524], "ζ = 3/2": [34, 34, 34, 34, 40, 40, 51, 51, 57, 57, 57, 57, 77, 77, 77, 77, 82, 82, 104, 104, 107, 107, 107, 107, 117, 117, 117, 117, 127, 127, 163, 163, 163, 163, 186, 186, 371, 371, 371, 371, 468, 468, 468, 468, 600, 600, 603, 603, 710, 710, 710, 710, 745, 745, 768, 768, 949, 949, 949, 949, 1069, 1069, 1219, 1219, 1219, 1219, 1423, 1423, 1423, 1423, 1515, 1515]}}, "density_of_states": {"bin_width_cm-1": 100, "percent_of_modes": [28, 21, 0, 6, 6, 1, 4, 11, 0, 6, 3, 1, 5, 0, 6, 3]}, "mean_frequency_cm-1": 480, "mean_frequency_by_element_cm-1": {"Cs": 64, "B": 893, "O": 481}, "debye_temperature_of_the_mean_frequency_K": 920, "widest_gap_cm-1": 179, "branch_groups": [{"branches": 36, "range_cm-1": [0, 212], "kinetic_energy_percent": {"Cs": 50, "O": 43}}, {"branches": 4, "range_cm-1": [368, 378], "kinetic_energy_percent": {"O": 98}}, {"branches": 4, "range_cm-1": [465, 469], "kinetic_energy_percent": {"O": 80, "B": 20}}, {"branches": 4, "range_cm-1": [597, 605], "kinetic_energy_percent": {"O": 69, "B": 31}}, {"branches": 4, "range_cm-1": [705, 714], "kinetic_energy_percent": {"B": 86, "O": 14}}, {"branches": 2, "range_cm-1": [732, 755], "kinetic_energy_percent": {"B": 72, "O": 27}}, {"branches": 2, "range_cm-1": [768, 769], "kinetic_energy_percent": {"O": 100}}, {"branches": 4, "range_cm-1": [948, 952], "kinetic_energy_percent": {"O": 85, "B": 15}}, {"branches": 2, "range_cm-1": [1068, 1069], "kinetic_energy_percent": {"B": 51, "O": 49}}, {"branches": 4, "range_cm-1": [1198, 1253], "kinetic_energy_percent": {"B": 66, "O": 34}}, {"branches": 4, "range_cm-1": [1409, 1475], "kinetic_energy_percent": {"B": 71, "O": 29}}, {"branches": 2, "range_cm-1": [1509, 1526], "kinetic_energy_percent": {"B": 74, "O": 26}}], "zero_point_energy_meV_per_atom": 89.2, "vibrational_free_energy_meV_per_atom": {"50 K": 88, "100 K": 84, "200 K": 67, "298 K": 43, "600 K": -62, "1000 K": -251}, "vibrational_entropy_J_per_K_mol_atoms": {"50 K": 5.3, "100 K": 11.6, "200 K": 20.2, "298 K": 26.3, "600 K": 39.6, "1000 K": 51.0}, "isochoric_heat_capacity_J_per_K_mol_atoms": {"50 K": 7.2, "100 K": 10.8, "200 K": 14.1, "298 K": 16.6, "600 K": 21.1, "1000 K": 23.3}, "isochoric_specific_heat_at_298_K_J_per_g_K": 0.379, "mean_on_site_force_constant_N_per_m": {"Cs": 40, "B": 635, "O": 368}, "rms_displacement_along_one_axis_at_298_K_Å": {"Cs": 0.165, "B": 0.143, "O": 0.164}, "rms_displacement_along_one_axis_at_0_K_Å": {"Cs": 0.05, "B": 0.063, "O": 0.072}, "rms_displacement_by_axis_at_298_K_Å": {"Cs": {"c": 0.179, "perpendicular to c": 0.157}, "B": {"c": 0.173, "perpendicular to c": 0.125}, "O": {"c": 0.215, "perpendicular to c": 0.131}}}, "measured": ["Measured: heat capacity 69.49 J/(mol K), or 17.37 J/(K·mol of atoms) (298.15 K, adiabatic calorimetry).", "Measured: heat capacity 69.49 J/(mol K) (298.15 K, adiabatic calorimetry).", "Measured: standard entropy 104 J/(mol K), or 26.1 J/(K·mol of atoms) (298.15 K, evaluated compilation).", "Measured: standard entropy 104 J/(mol K) (298.15 K, evaluated compilation).", "Measured: standard entropy 104.4 J/(mol K) (298 K)."], "ground_state": {"method": "r²SCAN", "program": "dft", "energy_above_hull_meV_per_atom": 0, "magnetic_order": "none"}, "notes_on_the_results": {"notes": ["The optical frequencies at Γ are without the shift of the longitudinal modes, which takes none above the highest.", "The zone's boundary is listed only where a wave doubles the cell. The softest mode there has 80% of its kinetic energy on Cs and 15% on O. Cs moves furthest."]}, "run_times": {"this_property": ["r²SCAN single point (24 atoms, 32 k-points): 16 s on 4 vCPUs (AMD EPYC).", "r²SCAN single point, 61 runs: from 8 s (24 atoms, 32 k-points) to 26 s (48 atoms, 16 k-points) on 16 vCPUs (AMD EPYC), summing to 16 min.", "r²SCAN DFPT permittivity and Born charges with their ground state (24 atoms, 3×3×3 k-mesh, further k-points of its own for the field's response): 16 s on 16 vCPUs (AMD EPYC).", "phonopy, phonon spectrum and thermal properties from given force constants (24 atoms): 5 s on 4 vCPUs (AMD EPYC).", "phonopy, phonon density of states from given force constants (24 atoms): 3 s on 4 vCPUs (AMD EPYC).", "phonopy, phonon dispersion from given force constants (24 atoms): 2 s on 4 vCPUs (AMD EPYC).", "Together these used 4.3 vCPU-hours."]}}